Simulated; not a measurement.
{"formula": "Pb(OH)I", "space_group": "Pnma", "property": "lattice thermal conductivity", "of": {"temperature_K": 600}, "method": {"name": "the phonons' Boltzmann equation with three-phonon, four-phonon and isotope scattering, and wave-like tunnelling between branches, on forces from r²SCAN", "program": "The DFT code, phono3py 4.13 and FourPhonon 1.3, with our own scripts for the force constants", "known_error": "In our tests near 300 K, some in PBEsol, crystals that were too anharmonic for this method or had imaginary modes came out at 0.3 to 4 times the measured value."}, "notes": ["Wavevectors q are in the reciprocal axes of the conventional cell.", "The vibrations are calculated without spin–orbit coupling, which can shift them with such heavy atoms.", "The remaining notes are on the crystal's structure and ground state.", "The gap in r²SCAN is typically 20 to 30% too narrow, by our tests.", "With spin–orbit coupling a gap in r²SCAN is usually too narrow, so it needn't be nearer the real one than the gap without."], "caution": "Some of these results are doubtful; see the notes after them.", "values": {"conductivity_W_per_m_K": null}, "structure": {"cell": {"a": 7.913, "b": 4.233, "c": 10.558}, "sites": [["Pb", "4c", 0.1803, 0.25, 0.0794], ["O", "4c", 0.3858, 0.25, 0.4656], ["H", "4c", 0.3145, 0.25, 0.3911], ["I", "4c", 0.4483, 0.25, 0.819]], "relaxed_in": "r²SCAN", "starting_structure": "a calculated one from the Materials Project"}, "ground_state": {"method": "r²SCAN", "program": "dft", "energy_above_hull_meV_per_atom": 0, "magnetic_order": "none"}, "notes_on_the_results": {"notes": ["The conductivity isn't settled, since in displacements as large as thermal motion's at 600 K the cubic forces are 30.9% of the harmonic ones, and we trust force constants of the lattice at rest only up to 30%. The fitted force constants give no imaginary phonon.", "Its phonons' widths are on average 37.8% of their frequencies, counting none as over 100%, where we trust this perturbation theory only up to 8%. Without four-phonon scattering, whose calculated rates are unsure once they are so high, the mean width would be 8.9%. The solution itself came to 0.58 W/(m K), as a mean over directions. That and the figures below may be far off, and count as no values. In our tests, crystals that were too anharmonic mostly came out at 0.4 to 0.9 times their measured conductivities, but CuI at 4 times. The force constants were fitted to the forces in 86 randomly displaced supercells, with Born charges found by perturbation theory with r²SCAN.", "By direction, the solution came to 0.52 W/(m K) along a, 0.41 along b and 0.81 along c.", "The heat capacity is 1.65 MJ/(m³ K). In displacements as large as classical thermal motion's, the cubic forces are 31% of the harmonic ones. The strongest bonds set that figure, which says little of a loosely held atom. Over all the modes, most of which carry little heat, the phonons' widths are on average 37.8% of their frequencies, and would be 8.9% without four-phonon scattering. Four-phonon collisions make 44% of the scattering of those that carry the heat.", "Half of the heat is carried by phonons below 33 cm⁻¹, and nine tenths below 100, in a spectrum that reaches 3723 and whose widest gap runs from 682 to 3720. Half is carried by free paths of over 1.0 nm, in modes that hold 2.1% of the heat capacity. Half is carried by phonons that are faster than 1.2 km/s, and half by those that live longer than 1.1 ps. These medians follow whichever modes still carry the heat, so more scattering can raise them.", "By frequency, in steps of 25 cm⁻¹ from zero, the shares of the heat are 46, 16, 16, 12, 1, 0, 0, 0, 2 and 4%, with 3% above 250. By branch, counted from the lowest at each wavevector, the first 6 carry 9, 18, 19, 2, 5 and 4%, and the other 42 together 42%.", "These are the 8 modes with the largest shares of the heat on this mesh of 455 wavevectors, each with its number of equivalent wavevectors, its frequency, speed and lifetime, and their joint share: branch 3 at q = (0, 0, 1/5), ×2, 15 cm⁻¹, 2.3 km/s, 9.4 ps, 4.1%; branch 3 at q = (0, 1/13, 0), ×2, 17 cm⁻¹, 2.7 km/s, 6.3 ps, 3.5%; branch 3 at q = (1/7, 1/13, 0), ×4, 20 cm⁻¹, 2.3 km/s, 4.2 ps, 2.8%; branch 2 at q = (1/7, 1/13, 1/5), ×8, 15 cm⁻¹, 1.4 km/s, 5.6 ps, 2.5%; branch 3 at q = (1/7, 0, 0), ×2, 14 cm⁻¹, 2.2 km/s, 6.3 ps, 2.3%; branch 3 at q = (1/7, 0, 1/5), ×4, 20 cm⁻¹, 2.2 km/s, 3.4 ps, 2.1%; branch 2 at q = (0, 1/13, 1/5), ×4, 13 cm⁻¹, 1.4 km/s, 7.7 ps, 2.1%; branch 2 at q = (1/7, 0, 1/5), ×4, 11 cm⁻¹, 1.2 km/s, 9.3 ps, 1.9%. The modes nearest Γ also stand for the longer waves that the mesh misses, so their shares, and those of the lowest frequencies, depend on the mesh. The four-phonon rates are sampled at random, so the lifetime and share of a mode that is scattered mostly that way can be far off.", "It would be 30% higher without four-phonon scattering, the same with one isotope of each element, and the same by relaxation times, which treat every collision as resisting the flow. Tunnelling between modes gives 79% of it, or 0.46 W/(m K), which is left out of the shares of the heat above. Our own correction for the longest sound waves, which phono3py's mesh samples poorly, gives 3% of the conductivity. In grains of 100 nm, whose walls scatter every phonon, it is 0.57 W/(m K), or 98% as much. That includes 0.46 W/(m K) of tunnelling, which was calculated again with the walls' scattering added to the modes' widths. Of the heat in those grains, tunnelling aside, half is carried below 35 cm⁻¹ and nine tenths below 103, and the lowest three branches carry 45%. With tunnelling, the conductivity within such a grain is 0.51 W/(m K) along a, 0.41 along b and 0.80 along c. Tunnelling isn't calculated again for the mean values without four-phonon scattering and with one isotope of each element, but is held at 0.46 W/(m K).", "By the fitted force constants, the lowest optical mode at Γ is 23 cm⁻¹, moving the atoms mostly along b, with 97% of its kinetic energy on Pb; and the lowest mode of the waves that double the cell, at q = (0, 0, 1/2), is 17 cm⁻¹, moving the atoms mostly along b, with 79% of its kinetic energy on Pb and 17% on I. Under 40 cm⁻¹ the fit can be off by tens of cm⁻¹, and can hide a weak instability. A mode can be low because its atoms are heavy, so these shares needn't show which atom is held most loosely.", "At 600 K its phonons are strongly damped. Heat then also shifts their frequencies, which is left out, and can change the value by a third or more. The widths and the four-phonon share may be too high, and the conductivity too low, since the crystal has stiff bonds, with phonons up to 3723 cm⁻¹, and where such bonds swing, as in a molecular ion, this method can overstate four-phonon scattering. Hydrogen's zero-point motion is large, and its effect on the force constants is left out. In our test, r²SCAN gave LiH 1.5 times its measured conductivity, and NaH 3 times a pressed pellet's.", "A separate calculation of its harmonic spectrum, by frozen waves, found no imaginary mode at its own wavevectors."]}, "run_times": {"this_property": ["Drawing of randomly displaced supercells: 1 s on 4 vCPUs (AMD EPYC).", "r²SCAN single point, 86 runs: from 8 s (80 atoms, 2 k-points) to 36 s (80 atoms, 6 k-points) on 16 vCPUs, summing to 18 min.", "r²SCAN single point, 4 runs (48 atoms, 3 k-points): 14 to 15 s each on 4 vCPUs (AMD EPYC), summing to 59 s.", "r²SCAN DFPT permittivity and Born charges with their ground state (16 atoms, 36 k-points, further k-points of its own for the field's response): 23 s on 16 vCPUs (AMD EPYC).", "phono3py and FourPhonon, phonon Boltzmann transport with three-phonon scattering and randomly sampled four-phonon processes, after a fit of force constants to given forces (16 atoms, 455 three-phonon q-points): 3.2 min on 16 vCPUs (AMD EPYC).", "Together these used 5.8 vCPU-hours."]}}